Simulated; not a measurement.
{"formula": "Bi2TiO5", "space_group": "Cmc2_1", "property": "lattice thermal conductivity", "of": {"temperature_K": 600}, "method": {"name": "the phonons' Boltzmann equation with three-phonon, four-phonon and isotope scattering, and wave-like tunnelling between branches, on forces from r²SCAN", "program": "The DFT code, phono3py 4.13 and FourPhonon 1.3, with our own scripts for the force constants", "known_error": "In our tests near 300 K, some in PBEsol, crystals that were too anharmonic for this method or had imaginary modes came out at 0.3 to 4 times the measured value."}, "notes": ["The crystal is taken as perfectly ordered, and any mixing of its elements on one kind of site, as in a solid solution, would usually lower the conductivity, and greatly if their masses differ widely.", "Wavevectors q are in the reciprocal axes of the conventional cell.", "The vibrations are calculated without spin–orbit coupling, which can shift them with such heavy atoms.", "The remaining notes are on the crystal's structure and ground state.", "With spin–orbit coupling a gap in r²SCAN is usually too narrow, so it needn't be nearer the real one than the gap without."], "caution": "Some of these results are doubtful; see the notes after them.", "values": {"conductivity_W_per_m_K": null}, "structure": {"cell": {"a": 15.939, "b": 5.596, "c": 5.562}, "sites": [["Bi", "8b", 0.1693, 0.2063, 0], ["Ti", "4a", 0, 0.3087, 0.4531], ["O", "4a", 0, 0.4205, 0.7658], ["O", "8b", 0.094, 0.1467, 0.3856], ["O", "8b", 0.2458, 0.0297, 0.7122]], "relaxed_in": "r²SCAN", "starting_structure": "a calculated one from the Materials Project"}, "ground_state": {"method": "r²SCAN", "program": "dft", "energy_above_hull_meV_per_atom": 14, "magnetic_order": "none"}, "notes_on_the_results": {"notes": ["The conductivity isn't settled, since at 600 K the calculated widths of its phonons are on average 13.9% of their frequencies, and we trust this perturbation theory only up to 8%. Without four-phonon scattering, whose calculated rates are unsure once they are so high, the mean width would be 9.1%. The fitted force constants give no imaginary phonon.", "The solution itself came to 1.04 W/(m K), as a mean over directions. That and the figures below may be far off, and count as no values. In our tests, crystals that were too anharmonic mostly came out at 0.4 to 0.9 times their measured conductivities, but CuI at 4 times. The force constants were fitted to the forces in 86 randomly displaced supercells, with Born charges found by perturbation theory with r²SCAN.", "By direction, the solution came to 0.91 W/(m K) along a, 0.98 along b and 1.24 along c.", "The heat capacity is 2.51 MJ/(m³ K). In displacements as large as classical thermal motion's, the cubic forces are 22% of the harmonic ones. The strongest bonds set that figure, which says little of a loosely held atom. Over all the modes, most of which carry little heat, the phonons' widths are on average 13.9% of their frequencies, and would be 9.1% without four-phonon scattering. Four-phonon collisions make 35% of the scattering of those that carry the heat.", "Half of the heat is carried by phonons below 68 cm⁻¹, and nine tenths below 716, in a spectrum that reaches 874 and whose widest gap runs from 574 to 659. Half is carried by free paths of over 0.77 nm, in modes that hold 3.4% of the heat capacity. Half is carried by phonons that are faster than 1.9 km/s, and half by those that live longer than 0.53 ps. These medians follow whichever modes still carry the heat, so more scattering can raise them.", "By frequency, in steps of 100 cm⁻¹ from zero, the shares of the heat are 54, 7, 9, 3, 8, 5, 2 and 9%, with 3% above 800. By branch, counted from the lowest at each wavevector, the first 6 carry 17, 20, 12, 1, 1 and 1%, and the other 42 together 49%.", "These are the 8 modes with the largest shares of the heat on this mesh of 486 wavevectors, each with its number of equivalent wavevectors, its frequency, speed and lifetime, and their joint share: branch 2 at q = (0, 0, 1/9), ×2, 15 cm⁻¹, 2.2 km/s, 23 ps, 3.5%; branch 1 at q = (1/3, 1/9, 0), ×4, 18 cm⁻¹, 1.8 km/s, 15 ps, 2.7%; branch 1 at q = (0, 1/9, 0), ×2, 14 cm⁻¹, 2.1 km/s, 18 ps, 2.6%; branch 2 at q = (1/3, 0, 0), ×2, 18 cm⁻¹, 2.5 km/s, 12 ps, 2.5%; branch 2 at q = (0, 1/9, 0), ×2, 18 cm⁻¹, 2.4 km/s, 14 ps, 2.5%; branch 1 at q = (1/3, 1/9, 1/9), ×8, 23 cm⁻¹, 1.8 km/s, 5.7 ps, 1.9%; branch 3 at q = (1/3, 0, 0), ×2, 24 cm⁻¹, 3.1 km/s, 5.2 ps, 1.8%; branch 3 at q = (0, 1/9, 1/9), ×4, 31 cm⁻¹, 3.2 km/s, 2.9 ps, 1.7%. The modes nearest Γ also stand for the longer waves that the mesh misses, so their shares, and those of the lowest frequencies, depend on the mesh. The four-phonon rates are sampled at random, so the lifetime and share of a mode that is scattered mostly that way can be far off.", "It would be 23% higher without four-phonon scattering, the same with one isotope of each element, and the same by relaxation times, which treat every collision as resisting the flow. Tunnelling between modes gives 63% of it, or 0.66 W/(m K), which is left out of the shares of the heat above. Our own correction for the longest sound waves, which phono3py's mesh samples poorly, gives 4% of the conductivity. In grains of 100 nm, whose walls scatter every phonon, it is 1.01 W/(m K), or 97% as much. Of the heat in those grains, tunnelling aside, half is carried below 96 cm⁻¹ and nine tenths below 723, and the lowest three branches carry 44%. With the bulk crystal's tunnelling, the conductivity within such a grain is 0.88 W/(m K) along a, 0.95 along b and 1.21 along c. Tunnelling isn't calculated again for the mean values without four-phonon scattering, with one isotope of each element and in grains, but is held at 0.66 W/(m K).", "By the fitted force constants, the lowest optical mode at Γ is 60 cm⁻¹, moving the atoms mostly along c, with 80% of its kinetic energy on Bi and 18% on O; and the lowest mode of the waves that double the cell, at the zone-boundary point q = (1, 0, 0), is 33 cm⁻¹, with 89% of its kinetic energy on Bi and 10% on O. Under 40 cm⁻¹ the fit can be off by tens of cm⁻¹, and can hide a weak instability.", "At 600 K its phonons are strongly damped. Heat then also shifts their frequencies, which is left out, and can change the value by a third or more.", "A separate calculation of its harmonic spectrum, by frozen waves, found no imaginary mode at its own wavevectors.", "The remaining notes are on the crystal's structure and ground state.", "Only estimates put some other structures of this formula higher, so one may still be lower. They rest partly on a stored DFT result in the DFT code's r²SCAN+rVV10, shifted by a fit to the scale of the DFT code's r²SCAN, and partly on a structure that a learned potential relaxed, and DFT didn't.", "Without spin–orbit coupling, a wide gap in r²SCAN of an oxide of Bi is typically within about 10% of the measured edge of absorption."]}, "run_times": {"this_property": ["Drawing of randomly displaced supercells: 2 s on 4 vCPUs (AMD EPYC).", "r²SCAN single point, 54 runs: from 8 s (48 atoms, 2×2×2 k-mesh) to 28 s (80 atoms, 2×2×2 k-mesh) on 16 vCPUs (AMD EPYC), summing to 14 min.", "r²SCAN single point, 36 runs: from 15 s (48 atoms, 4 k-points) to 39 s (64 atoms, 4 k-points) on 4 vCPUs (AMD EPYC), summing to 17 min.", "r²SCAN DFPT permittivity and Born charges with their ground state (16 atoms, 36 k-points, further k-points of its own for the field's response): 16 s on 16 vCPUs (AMD EPYC).", "phono3py and FourPhonon, phonon Boltzmann transport with three-phonon scattering and randomly sampled four-phonon processes, after a fit of force constants to given forces (16 atoms, 486 three-phonon q-points): 4.2 min on 16 vCPUs (AMD EPYC).", "Together these used 5.9 vCPU-hours."]}}